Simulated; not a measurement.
{"formula": "Cu2RuO5", "space_group": "P4mm", "property": "relaxed structure and formation energy", "method": {"name": "r²SCAN+rVV10", "program": "dft", "known_error": "On layered crystals in our tests, it missed measured formation enthalpies by 0.08 eV per atom and volumes by 1.9% on average. Its competing phases and elements may have used any of our builds. Put on one zero, their energies agreed within 0.13 meV per atom in nine of ten, but about one magnetic run in fifty ended in another state."}, "notes": ["A learned potential took the relaxation's first steps, and DFT finished it. No distortion of lower symmetry was looked for, except any that an order of spins or orbitals brings, so the crystal may be unstable against one.", "The hull is built from a list of measured and predicted phases of these elements, in the same method. Most of those were relaxed by a learned potential and then loosely by DFT, which in a few left the potential's cell as it was.", "In our tests the cohesive energies of 22 transition metals missed by 0.4 eV per atom on average, and a compound carries its elements' errors in proportion.", "A label such as O1 counts that element's sites, in the structure's order.", "The formation energy is relative to fcc Cu, hcp Ru and O₂ molecules.", "Our list of phases has no other structure of this formula, so none was compared.", "r²SCAN binds monovalent Cu in oxides too weakly against divalent Cu and the metal, by about 0.1 eV for each Cu atom in our test against measurement. So it makes Cu₂O unstable against CuO and Cu, though the real one is stable.", "Without a U, the gap in r²SCAN+rVV10 of a compound with moments on an open d shell can be several times too narrow.", "r²SCAN+rVV10 can choose the wrong magnetic order, or give one to a crystal that really has none."], "structure": {"cell": {"a": 5.375, "c": 4.867}, "sites": [["Cu", "2c", 0.5, 0, 0], ["Ru", "1a", 0, 0, 0.1896], ["O", "1a", 0, 0, 0.5296], ["O", "4d", 0.2285, 0.2285, 0.0364]], "relaxed_in": "r²SCAN+rVV10", "before_relaxation": {"source": "a calculated one from the Alexandria database", "space_group": "Cm", "cell": {"a": 7.698, "b": 7.679, "c": 5.199, "beta": 94.51}, "sites": [["Cu", "4b", 0, 0.2495, 0], ["Ru", "2a", 0.2419, 0, 0.8126], ["O", "2a", 0.0193, 0, 0.952], ["O", "2a", 0.2295, 0, 0.4869], ["O", "2a", 0.4756, 0, 0.9686], ["O", "4b", 0.2481, 0.2275, 0.9639]]}}, "values": {"formation_energy_eV_per_atom": -0.721, "energy_above_hull_meV_per_atom": 179, "cohesive_energy_eV_per_atom": 4.37, "band_gap_eV": 0.67, "gap_is_direct": false, "least_direct_gap_eV": 1.05, "density_g_per_cm3": 3.64, "volume_Å3_per_atom": 17.57, "magnetic_order": "antiferromagnetic", "kind_of_order_is_decided_in_this_method": true, "net_moment_μB_per_formula_unit": 0.0, "dimensions_of_bonding": 2, "is_polar": true, "nearest_neighbours_Å": {"Ru–O": 1.65, "Cu–O": 1.92}, "neighbours": {"Cu": "4 O at 1.92 Å [CuO₄ square, angles 80 to 99°]", "Ru": "5 O (1 at 1.65 and 4 at 1.89 Å) [RuO₅ square pyramid]", "O1": "1 Ru at 1.65 Å", "O2": "1 Ru at 1.89 Å and 2 Cu at 1.92 Å"}, "shortest_distances_of_other_pairs_Å": {"Cu–Ru": 2.84, "Cu–Cu": 3.8}, "lowest_mixture_of_other_formulas": [{"formula": "CuRu2O6", "space_group": "P4_2/mnm", "share_of_atoms": 0.562, "formation_energy_eV_per_atom": -1.046, "structure_is_by_analogy": true}, {"formula": "Cu3O4", "space_group": "P2_1/c", "share_of_atoms": 0.438, "formation_energy_eV_per_atom": -0.712, "structure_is_by_analogy": true}], "energy_above_that_mixture_meV_per_atom": 179}, "notes_on_the_results": {"notes": ["The crystal's relaxation began in space group Cm with 8 atoms in the primitive cell, and ended within 0.03 Å of the higher symmetry of space group P4mm.", "Through its 4 O, Cu shares edges with 2 Ru, and corners with 4 Cu (Cu–O–Cu 166°). Through its 5 O, Ru shares edges with 4 Cu.", "The strongest bonds, judged by their lengths, form layers, and the shortest contact between those is O–O at 3.02 Å.", "The band gap is indirect, from R to M. The least direct gap lies at M."]}, "run_times": {"relaxation_and_ground_state": ["The learned potential PET-MAD, first guess at the structure, which DFT may not use (8 atoms): 17 s on 4 vCPUs (AMD EPYC).", "r²SCAN+rVV10 single point, 4 runs (8 atoms): from 8 s to 14 s (both of those: 75 k-points, spin-polarised) on 4 vCPUs (AMD EPYC), summing to 45 s.", "r²SCAN+rVV10 single point, 21 runs (spin-polarised, light settings): from 6 s (8 atoms, 216 k-points) to 16 s (8 atoms, 180 k-points) on 16 vCPUs (AMD EPYC), summing to 3.3 min.", "r²SCAN+rVV10 relaxation, 17 runs (spin-polarised): from 10 s (16 atoms, 64 k-points, 2 steps) to 73 s (8 atoms, 640 k-points, 8 steps) on 16 vCPUs (AMD EPYC), summing to 9.7 min.", "r²SCAN+rVV10 single point with band energies, 2 runs (8 atoms, 250 k-points, spin-polarised): 18 s (bands at 94 k-points) and 41 s (bands at 437 k-points) on 16 vCPUs (AMD EPYC).", "Together these used 3.8 vCPU-hours."]}}